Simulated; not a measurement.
{"title": "the first reaction of H₂O₂ near the Si–Si dimer bond of (*O)(*Si)(*SiH)SiH, on Si(100)-(2×1), with one H on each dimer atom", "sort": "an etchant's first reaction at a bond", "process": "chemical etching, by neutral molecules or atoms in a vacuum, with no ions, light or solvent", "equation": "the surface + H₂O₂(g) → H₂O (near the surface, with no covalent bond to it) + O (on the site's own Si49 and its neighbour Si52), with the surface's Si49–Si52 (the named bond) parted", "notation": "A star marks an atom that is bound to the rest of the solid, a dot a dangling bond, and (g) one molecule or atom in the gas.", "surface": "Si(100)-(2×1), with one H on each dimer atom. An O atom was put into one of the reacting atom's bonds to the solid.", "molecules": ["H₂O₂, hydrogen peroxide"], "method": {"slab": "The slab was cut from the bulk crystal, with 7 atomic layers and an H-capped back. The lowest 2 layers and their H are held. For this record DFT relaxed all but the 32 held atoms of the slab's 81 (Si₅₆H₂₄O), in a periodic cell of 10.87 by 10.87 Å at 90° (1.18 nm²) that is 25 Å high.", "dft": "Plane-wave PAW DFT, with a cutoff of 540 eV (around which the plane waves fade out), a 2×2 mesh of k-points shifted from Γ by 0.5 and 0.5 of a step, Gaussian smearing of 0.01 eV and a dipole correction. Each gas is one molecule in a box, at the same cutoff. Structures were converged on r²SCAN+rVV10's own forces, to 0.03 eV/Å unless a doubt says otherwise, by our optimiser, in which a learned potential only chooses the next point. Each energy is then a single point with a search for lower electronic states, magnetic ones included. The values in HSE06-D3(BJ), rev-vdW-DF2 and RPBE are such single points on r²SCAN+rVV10's structures, and not those methods' own minima or saddles. RPBE has no dispersion term, so can put a state that dispersion binds, as it does a large adsorbed molecule, far too high.", "search": "Paths were searched with the potential PET-MAD (PET-MAD-S 1.6, learned from r²SCAN without spin), with D3(BJ) added. From 3 choices of reacting atoms it relaxed 166 poses with the bonds half made, tried to climb from 33 of them to saddles, and drove the bonds from 10 other starts, and found 24 paths, repeats included. The choices were of these sorts: end on; side on. 5 of the lowest paths were then tried in DFT. The record gives one that runs downhill from the gas if there is one, and otherwise the lowest, preferring those without side reactions. Each saddle has a negative curvature in DFT, and was followed down on both sides. A lower path, or another reaction altogether, may exist. Any barrier between the gas and the path's start wasn't searched for in DFT. Beside those counts, a second search from 40 new starts, with another learned potential, offered DFT no further path. Paths that begin after some other reaction were refused.", "clusters": "A value “on a cluster” is the slab's in HSE06-D3(BJ), plus the named method's less HSE06-D3(BJ)'s on H14O3Si6, which is cut from each structure around the reacting atoms, with H on its 10 cut bonds. A gas is its own cluster. Those runs are the DFT code's, all-electron and scalar-relativistic, with the functionals in x2c-TZVPPall with added diffuse functions, and with no counterpoise correction. CCSD(T) is on restricted Hartree–Fock orbitals, with a frozen core and frozen natural orbitals, in x2c-TZVPPall, and MP2 adds the step to x2c-QZVPPall with diffuse functions, without extrapolating. Whatever the cluster leaves out, such as most of a molecule's binding by dispersion, stays the hybrid's. As a test of the cut, the change from r²SCAN+rVV10 to HSE06-D3(BJ) in the barrier differs by 0.01 eV between cluster and slab, or 2% of that value.", "zero_point_terms": "They are harmonic, from the vibrations of 10 atoms at and around the reacting bonds, with all the others held.", "warnings": "The optimiser's points go through the program's interface for dynamics, which can warn of a trajectory's energy whenever the search jumps to an unrelated structure. A real change of electronic state at a given structure shows against its single point, and is then listed as a doubt."}, "known_errors": ["Where 17 saddles from the same search were set against experiments, mostly for small molecules on silicon and metals, r²SCAN+rVV10's energy from the gas was off by 0.38 eV on average (70% of their mean size), and too low in 16. Against seven measured activation energies of eliminations from silanes, halodisilanes and germanes in the gas, r²SCAN+rVV10 with zero-point terms was off by 0.18 eV on average (8%), and missed our mark on the changes between like reactions (0.28 eV off, or about 100% of their mean size). On those molecules ωB97M-V (7%) and CCSD(T) (5%) met our marks. The highest step of one atom's removal didn't predict the measured activation energies of eight whole etches of Si and SiO₂, and missed our mark. Three of those, all by halogens or their atoms, had a stage for which no path to a stable product was found, and the other five were off by 0.8 eV on average (about 80%).", "In a random 44 steps with a whole barrier, a harder search from another seed moved that by a mean 0.04 eV (3%), and lowered no highest saddle by over 0.05 eV, but in two it found only a barrier 0.3 or 0.5 eV (5 or 48%) higher. Of eight with a partial or stray path, it lowered one by 1.05 eV (75% of those barriers' mean). Of 11 with no barrier, it gave a saddle in one. ", "Energies are electronic ones, extrapolated to no smearing, with no zero-point, thermal or entropy terms and no spin–orbit coupling. They hold for this slab and coverage, and the slab's size wasn't varied for this case.", "Only this bond was searched, so the etchant may react more easily at another. "], "doubts": ["This is the flat monohydride, whereas a wafer that was last cleaned in HF is rougher and richer in H.", "Some of these results are doubtful; see the notes after them."], "reacting_bonds": {"mechanism_searched": "A search for the cleavage of just this bond found no path from the whole etchant and surface. So this one asked only for one O–O bond's parting beside it, and the equation tells what followed.", "how_the_search_began": "end on", "bonds_to_break": ["O82–O83"], "pairs_that_the_search_drew_together": ["Si52–O82"]}, "outcome": "One saddle was found on the path.", "values": [{"quantity": "barrier", "definition": "The energy of the saddle less that of the path's start.", "eV": {"r²SCAN+rVV10": 0.52, "CCSD(T) on a cluster": 0.93, "HSE06-D3(BJ)": 0.9, "rev-vdW-DF2": 0.37, "RPBE": 0.48, "ωB97M-V on a cluster": 1.15}, "agreement": "The slab's 3 methods with dispersion span 0.53 eV, or 102% of r²SCAN+rVV10's value.", "zero_point_term_to_add_eV": {"r²SCAN+rVV10": -0.05}}, {"quantity": "saddle's energy from the gas", "definition": "The energy of the saddle less that of the reactants apart. It's negative where the saddle lies below the gas's level.", "eV": {"r²SCAN+rVV10": 0.15, "CCSD(T) on a cluster": 0.61, "HSE06-D3(BJ)": 0.59, "rev-vdW-DF2": 0.07, "RPBE": 0.56, "ωB97M-V on a cluster": 0.82}, "agreement": "The slab's 3 methods with dispersion agree on the sign, and span 0.52 eV, or 347% of r²SCAN+rVV10's value. RPBE, without dispersion, has the same sign as r²SCAN+rVV10.", "zero_point_term_to_add_eV": {"r²SCAN+rVV10": -0.01}}, {"quantity": "reverse barrier", "definition": "The energy of the saddle less that of the path's end.", "eV": {"r²SCAN+rVV10": 5.97, "CCSD(T) on a cluster": 6.57, "HSE06-D3(BJ)": 6.24, "rev-vdW-DF2": 5.54, "RPBE": 5.43, "ωB97M-V on a cluster": 6.75}, "agreement": "The slab's 3 methods with dispersion span 0.70 eV, or 12% of r²SCAN+rVV10's value.", "zero_point_term_to_add_eV": {"r²SCAN+rVV10": -0.06}}, {"quantity": "largest rise", "definition": "Each method's own largest rise from one state to a later one, between the reactants and the products, among the states that it calculated. In r²SCAN+rVV10 it's from the path's start to the saddle.", "eV": {"r²SCAN+rVV10": 0.52, "CCSD(T) on a cluster": 0.93, "HSE06-D3(BJ)": 0.9, "rev-vdW-DF2": 0.37, "RPBE": 0.56, "ωB97M-V on a cluster": 1.15}, "agreement": "The slab's 3 methods with dispersion span 0.53 eV, or 102% of r²SCAN+rVV10's value.", "zero_point_term_to_add_eV": {"r²SCAN+rVV10": -0.05}}, {"quantity": "adsorption energy", "definition": "The energy of the path's start less that of the reactants apart. It's negative where the gas binds, before it reacts. Only places near the reacting sites were searched.", "eV": {"r²SCAN+rVV10": -0.37, "CCSD(T) on a cluster": -0.32, "HSE06-D3(BJ)": -0.3, "rev-vdW-DF2": -0.31, "RPBE": 0.08, "ωB97M-V on a cluster": -0.33}, "agreement": "The slab's 3 methods with dispersion agree on the sign, and span 0.07 eV, or 19% of r²SCAN+rVV10's value. RPBE, without dispersion, has the opposite sign to r²SCAN+rVV10.", "zero_point_term_to_add_eV": {"r²SCAN+rVV10": 0.05}}, {"quantity": "reaction energy", "definition": "The energy of the path's end less that of the reactants apart. It's negative where the step releases energy. The product is the minimum in which this path ends, and may not be the lowest.", "eV": {"r²SCAN+rVV10": -5.82, "CCSD(T) on a cluster": -5.97, "HSE06-D3(BJ)": -5.65, "rev-vdW-DF2": -5.47, "RPBE": -4.88, "ωB97M-V on a cluster": -5.93}, "agreement": "The slab's 3 methods with dispersion agree on the sign, and span 0.35 eV, or 6% of r²SCAN+rVV10's value. RPBE, without dispersion, has the same sign as r²SCAN+rVV10.", "zero_point_term_to_add_eV": {"r²SCAN+rVV10": 0.05}}], "rate_constants": {"about": "log₁₀ of rates in s⁻¹ over one saddle at one site, by harmonic transition-state theory. Each takes its method's energies, and r²SCAN+rVV10's quantum vibrations of the atoms that the zero-point terms cover, with those under 50 cm⁻¹ raised to that. The spread is that of the methods with dispersion. It isn't the whole error, since tunnelling, other paths, anharmonic motion and the other atoms' entropy are left out. None is given where a barrier is too low for the theory, or from a molecule that the method binds by under 3kT. They haven't been checked against measurements, and aren't rates of growth or etching.", "tables": [{"of": "From the gas over the saddle. It's for a free site and an ideal gas at 1 Torr, and holds while adsorbed molecules mostly desorb again. None is given where they would mostly fill the site.", "rates": [{"celsius": 25, "log10_per_second": {"r²SCAN+rVV10": -0.8, "CCSD(T) on a cluster": -8.4, "HSE06-D3(BJ)": -8.3, "rev-vdW-DF2": 0.7, "RPBE": -7.6, "ωB97M-V on a cluster": -12.0}, "spread_in_decades": 12.7}, {"celsius": 250, "log10_per_second": {"r²SCAN+rVV10": 0.5, "CCSD(T) on a cluster": -3.8, "HSE06-D3(BJ)": -3.7, "rev-vdW-DF2": 1.3, "RPBE": -3.4, "ωB97M-V on a cluster": -5.9}, "spread_in_decades": 7.2}, {"celsius": 600, "log10_per_second": {"r²SCAN+rVV10": 1.4, "CCSD(T) on a cluster": -1.2, "HSE06-D3(BJ)": -1.1, "rev-vdW-DF2": 1.9, "RPBE": -0.9, "ωB97M-V on a cluster": -2.4}, "spread_in_decades": 4.3}]}, {"of": "From the path's start over the saddle. The molecule can desorb instead, so this doesn't rank gases by how readily they react.", "rates": [{"celsius": 25, "log10_per_second": {"r²SCAN+rVV10": 4.2, "CCSD(T) on a cluster": -2.7, "HSE06-D3(BJ)": -2.2, "rev-vdW-DF2": 6.6, "RPBE": null, "ωB97M-V on a cluster": -6.5}, "spread_in_decades": 13.1}, {"celsius": 250, "log10_per_second": {"r²SCAN+rVV10": 7.6, "CCSD(T) on a cluster": 3.7, "HSE06-D3(BJ)": 4.0, "rev-vdW-DF2": 9.0, "RPBE": null, "ωB97M-V on a cluster": 1.5}, "spread_in_decades": 7.5}, {"celsius": 600, "log10_per_second": {"r²SCAN+rVV10": 9.5, "CCSD(T) on a cluster": 7.1, "HSE06-D3(BJ)": 7.3, "rev-vdW-DF2": 10.3, "RPBE": null, "ωB97M-V on a cluster": 5.8}, "spread_in_decades": 4.5}]}, {"of": "Backwards from the path's end over the saddle.", "rates": [{"celsius": 25, "log10_per_second": {"r²SCAN+rVV10": -88.1, "CCSD(T) on a cluster": -98.2, "HSE06-D3(BJ)": -92.6, "rev-vdW-DF2": -80.8, "RPBE": -78.9, "ωB97M-V on a cluster": -101.2}, "spread_in_decades": 20.4}, {"celsius": 250, "log10_per_second": {"r²SCAN+rVV10": -45.0, "CCSD(T) on a cluster": -50.8, "HSE06-D3(BJ)": -47.6, "rev-vdW-DF2": -40.8, "RPBE": -39.8, "ωB97M-V on a cluster": -52.5}, "spread_in_decades": 11.7}, {"celsius": 600, "log10_per_second": {"r²SCAN+rVV10": -22.1, "CCSD(T) on a cluster": -25.6, "HSE06-D3(BJ)": -23.7, "rev-vdW-DF2": -19.6, "RPBE": -19.0, "ωB97M-V on a cluster": -26.6}, "spread_in_decades": 7.0}]}]}, "states": {"about": "All of these are r²SCAN+rVV10's, unless a key names another method. An atom's number is its place in the cell, and a bonded neighbour is any atom within about 1.3 times the sum of the covalent radii, which at a saddle can be a mere contact. Energies count from the surface before the step, with any arriving gas far away. An imaginary wavenumber is from DFT's curvature along a direction that the optimiser's model gave, so its size is a lower limit. Stiff vibrations are the harmonic ones above 1300 cm⁻¹, of the atoms around the reacting bonds alone. Bader's charges are left out where their basins were doubtful, and on a slab with covalent bonds between like atoms, where their signs can mislead. Löwdin's are on another scale, and are too positive by the electrons that their orbitals miss, as their mean shows. A slab's gap and edges are those of the whole thin slab at its k-points, surface states and underside included, so they aren't the material's own. Those points omit Γ, so they can overstate even the slab's gap, and serve only to compare states. Where a molecule has no bound empty level, its LUMO is a state of its box. The dipole is the whole cell's, and is positive where its positive end is on top.", "in_order": [{"state": "the surface before the step", "is": "a minimum", "stiff_vibrations_per_cm": [2151, 2177], "bonded_neighbours_Å": {"Si52": "H76 1.49, Si44 2.35, Si43 2.37, Si49 2.41"}, "loewdin_charges_e": {"Si52": 0.1, "mean of all atoms": 0.04}, "gap_eV": {"r²SCAN+rVV10": 1.85, "HSE06-D3(BJ)": 2.28}, "band_edges_from_the_vacuum_eV": {"r²SCAN+rVV10": {"highest_filled": -5.33, "lowest_empty": -3.48}, "HSE06-D3(BJ)": {"highest_filled": -5.58, "lowest_empty": -3.29}}, "dipole_e_Å": 0.01}, {"state": "the arriving gas", "is": "a molecule of H₂O₂", "lengths_Å": {"O82–O83": 1.45}, "stiff_vibrations_per_cm": [1335, 1441, 3755, 3759], "bonded_neighbours_Å": {"O82": "H84 0.97, O83 1.45", "O83": "H85 0.97, O82 1.45"}, "loewdin_charges_e": {"O82": -0.36, "O83": -0.36, "mean of all atoms": 0.04}, "homo_lumo_gap_eV": {"r²SCAN+rVV10": 5.96, "HSE06-D3(BJ)": 7.36}}, {"state": "the path's start", "is": "a minimum", "energy_eV": -0.37, "lengths_Å": {"O82–O83": 1.45, "Si52–O82": 3.42}, "stiff_vibrations_per_cm": [1341, 1461, 2168, 2201, 3620, 3725], "bonded_neighbours_Å": {"Si52": "H76 1.49, Si44 2.35, Si43 2.37, Si49 2.40", "O82": "H84 0.97, O83 1.45", "O83": "H85 0.97, O82 1.45"}, "loewdin_charges_e": {"Si52": 0.12, "O82": -0.35, "O83": -0.34, "mean of all atoms": 0.04}, "gap_eV": {"r²SCAN+rVV10": 1.85, "HSE06-D3(BJ)": 2.28}, "dipole_e_Å": -0.19}, {"state": "the saddle", "is": "a saddle", "energy_eV": 0.15, "lengths_Å": {"O82–O83": 1.71, "Si52–O82": 2.57}, "imaginary_wavenumber_per_cm": 344, "stiff_vibrations_per_cm": [2117, 2162, 3695, 3744], "bonded_neighbours_Å": {"Si52": "H76 1.50, Si44 2.34, Si43 2.36, Si49 2.53", "O82": "H84 0.97, Si49 1.93", "O83": "H85 0.97"}, "loewdin_charges_e": {"Si52": 0.14, "O82": -0.41, "O83": -0.46, "mean of all atoms": 0.04}, "gap_eV": {"r²SCAN+rVV10": 1.19, "HSE06-D3(BJ)": 1.72}, "dipole_e_Å": -0.07, "other_bonds_since_the_reactants": "Si49–O82 formed"}, {"state": "the path's end", "is": "a minimum", "energy_eV": -5.82, "lengths_Å": {"O82–O83": 2.89, "Si52–O82": 1.67}, "stiff_vibrations_per_cm": [1640, 2172, 2211, 3721, 3874], "bonded_neighbours_Å": {"Si52": "H76 1.49, O82 1.67, Si44 2.34, Si43 2.36", "O82": "Si49 1.65, Si52 1.67", "O83": "H85 0.96, H84 0.97"}, "loewdin_charges_e": {"Si52": 0.71, "O82": -0.8, "O83": -0.73, "mean of all atoms": 0.04}, "gap_eV": {"r²SCAN+rVV10": 1.85, "HSE06-D3(BJ)": 2.29}, "dipole_e_Å": 0.05, "other_bonds_since_the_reactants": "Si49–O82 and O83–H84 formed, and Si49–Si52 and O82–H84 parted"}]}, "structures": {"about": "Positions in Å of the reacting groups and the atoms that hold them, with the vacuum along +z. The minima and saddles are r²SCAN+rVV10's. The slab is periodic in its plane, so two bonded atoms may be printed a cell apart.", "the path's start": "Si43 4.00 1.47 13.78; Si44 6.76 4.14 13.71; Si49 3.59 5.10 15.26; Si52 5.04 3.20 15.01; H76 5.55 2.74 16.33; O82 2.65 3.04 17.44; O83 1.65 4.02 17.83; H84 2.18 2.22 17.62; H85 1.41 4.37 16.95", "the saddle": "Si43 4.00 1.47 13.76; Si44 6.78 4.18 13.68; Si49 3.51 5.05 15.47; Si52 5.11 3.16 14.98; H76 5.73 2.61 16.23; O82 3.22 3.57 16.67; O83 2.06 3.63 17.91; H84 3.94 3.49 17.32; H85 1.33 3.30 17.36", "the path's end": "Si43 4.01 1.43 13.78; Si44 6.80 4.13 13.70; Si49 3.34 5.44 15.40; Si52 5.27 2.98 15.05; H76 5.95 2.29 16.18; O82 4.30 4.14 15.74; O83 2.73 2.56 17.58; H84 3.32 3.23 17.22; H85 2.23 3.01 18.26"}, "notes_on_the_results": {"doubts": ["By the path's end, Si49–Si52 and O82–H84 parted too. The search didn't ask for that, and the energies include it."]}, "run_times": ["relaxations with the learned potential PET-MAD and D3(BJ) (81 atoms): 50 s on 8 vCPUs (Intel Xeon).", "r²SCAN+rVV10 relaxation, with the learned potential PET-MAD choosing the steps, 10 runs (81 to 85 atoms): 31 to 124 s each on 16 vCPUs (AMD EPYC, AMD EPYC 9755, Intel Xeon, Intel Xeon 6975P-C).", "r²SCAN+rVV10 single point, with a search for lower electronic states, 13 runs (81 to 85 atoms): 50 to 269 s each on 16 vCPUs (AMD EPYC, AMD EPYC 9755, Intel Xeon).", "search for the step's paths with the learned potential PET-MAD and D3(BJ), 2 runs (85 atoms): 1,610 to 2,860 s each on 16 vCPUs (AMD EPYC, Intel Xeon).", "starts for a second search with the learned potential PET-MAD and D3(BJ), 2 runs (85 atoms): 175 to 301 s each on 8 vCPUs (AMD EPYC, Intel Xeon).", "searches for saddles and their ends with a learned potential, and not DFT, 2 runs (85 atoms): 87 to 288 s each on one shared H100.", "search for the lowest product with the learned potential PET-MAD and D3(BJ) (85 atoms): 255 s on 16 vCPUs (AMD EPYC).", "r²SCAN+rVV10 relaxation of a molecule in the DFT code, with the learned potential PET-MAD choosing the steps (4 atoms): 34 s on 8 vCPUs (Intel Xeon).", "r²SCAN+rVV10 single point of a molecule in the DFT code, with a search for lower electronic states (4 atoms): 22 s on 8 vCPUs (AMD EPYC).", "rev-vdW-DF2 single point of a molecule in the DFT code, with a search for lower electronic states (4 atoms): 14 s on 8 vCPUs (AMD EPYC).", "RPBE single point of a molecule in the DFT code, with a search for lower electronic states (4 atoms): 11 s on 8 vCPUs (AMD EPYC).", "HSE06-D3(BJ) single point of a molecule in the DFT code, with a search for lower electronic states (4 atoms): 21 s on 8 vCPUs (AMD EPYC).", "ωB97M-V single point of a molecule in the DFT code, with a search for lower electronic states (4 atoms): 61 s on 8 vCPUs (AMD EPYC).", "rev-vdW-DF2 single point, with a search for lower electronic states, 2 runs (81 to 85 atoms): 31 to 94 s each on 16 vCPUs (AMD EPYC, Intel Xeon).", "RPBE single point, with a search for lower electronic states, 2 runs (81 to 85 atoms): 25 to 55 s each on 16 vCPUs (AMD EPYC, AMD EPYC 9755).", "HSE06-D3(BJ) single point, with a search for lower electronic states (81 atoms): 14 s on one H200.", "ωB97M-V single point, with a search for lower electronic states (81 atoms): 44 s on one H200.", "HSE06-D3(BJ) single point, with a search for lower electronic states (85 atoms): 536 s on 16 vCPUs (AMD EPYC 9755).", "ωB97M-V single point, with a search for lower electronic states (85 atoms): 1,061 s on 16 vCPUs (AMD EPYC).", "r²SCAN+rVV10 force constants by finite differences in the DFT code, 6 runs (81 to 85 atoms): 322 to 906 s each on 16 vCPUs (AMD EPYC, AMD EPYC 9R45, Intel Xeon, Intel Xeon 6975P-C).", "r²SCAN+rVV10 force constants by finite differences in the DFT code (4 atoms): 80 s on 8 vCPUs (AMD EPYC).", "r²SCAN+rVV10 search for saddles and their ends in the DFT code, with the learned potential PET-MAD choosing the steps (85 atoms): 1,117 s on 16 vCPUs (Intel Xeon).", "rev-vdW-DF2 single points on 3 structures in the DFT code, with a search for lower electronic states (85 atoms): 149 s on 16 vCPUs (AMD EPYC).", "RPBE single points on 3 structures in the DFT code, with a search for lower electronic states (85 atoms): 202 s on 16 vCPUs (AMD EPYC 9755).", "HSE06-D3(BJ) single points on 3 structures in the DFT code, with a search for lower electronic states (85 atoms): 746 s on 16 vCPUs (AMD EPYC).", "single points of a molecule or a capped cluster in HSE06-D3(BJ), ωB97M-V, r²SCAN+rVV10, in a triple-zeta basis, in the DFT code, 5 runs (4 to 23 atoms): 7 to 63 s each on 8 vCPUs (AMD EPYC, Intel Xeon).", "CCSD(T) of a molecule or a capped cluster in a triple-zeta basis, with MP2 in a quadruple-zeta one, in the DFT code, 4 runs (19 to 23 atoms): 82 to 317 s each on 16 vCPUs (AMD EPYC, AMD EPYC 9755, Intel Xeon 6975P-C).", "CCSD(T) of a molecule or a capped cluster in a triple-zeta basis, with MP2 in a quadruple-zeta one, in the DFT code (4 atoms): 7 s on 8 vCPUs (AMD EPYC).", "search for open lines to the bond with the learned potential PET-MAD and D3(BJ) (85 atoms): 519 s on 16 vCPUs (AMD EPYC).", "r²SCAN+rVV10 search for a direct attack in the DFT code, with the learned potential PET-MAD choosing the steps, 2 runs (85 atoms): 330 to 392 s each on 16 vCPUs (AMD EPYC).", "search for an intact product with the learned potential PET-MAD and D3(BJ) (85 atoms): 406 s on 16 vCPUs (AMD EPYC)."]}